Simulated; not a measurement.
{"formula": "Ca3WO6", "space_group": "P2_1/c", "property": "relaxed structure and ground state", "method": {"name": "MS2", "program": "VASP 6.6.1", "in_general": "The crystal is relaxed with density functional theory in VASP, a plane-wave PAW code, using MS2, a meta-GGA functional, with spin. DFT starts from a learned potential's guess (PET-MAD or PET-OMat) where that lies near the starting structure, and from the starting structure too where the guess goes far. A few collinear magnetic orders are tried wherever a moment survives, and the relaxation keeps the starting symmetry unless such an order lowers it. All this is at 0 K, for perfectly ordered crystals, without zero-point energy, spin–orbit coupling, a Hubbard U or long-range dispersion forces. VASP gives the energies, forces and stresses, and our own optimiser moves the atoms and the cell, with the stress corrected for the finite cutoff. In our tests, runs on one structure settled in states up to 0.17 eV per atom apart, and volumes were up to 8% too small."}, "values": {"volume_Å3_per_atom": 12.83, "density_g_per_cm3": 5.18, "formation_energy_eV_per_atom": -2.873, "band_gap_eV": 3.47, "least_direct_gap_eV": 3.7, "magnetic_order": "none"}, "structure": {"cell": {"a": 5.526, "b": 5.812, "c": 9.698, "beta": 124.51}, "sites": [["Ca", "2a", 0, 0, 0], ["Ca", "4e", 0.2262, 0.058, 0.743], ["W", "2d", 0.5, 0, 0.5], ["O", "4e", 0.1666, 0.1763, 0.4499], ["O", "4e", 0.2593, 0.7257, 0.4273], ["O", "4e", 0.3912, 0.055, 0.2755]], "relaxed_in": "MS2", "starting_structure": "a measured one from the Crystallography Open Database", "before_relaxation": {"space_group": "P2_1/c", "cell": {"a": 5.552, "b": 5.81, "c": 9.728, "beta": 124.61}, "sites": [["Ca", "2a", 0, 0, 0], ["Ca", "4e", 0.2294, 0.0569, 0.7442], ["W", "2d", 0.5, 0, 0.5], ["O", "4e", 0.1676, 0.1755, 0.4505], ["O", "4e", 0.2641, 0.7248, 0.4306], ["O", "4e", 0.387, 0.0526, 0.2746]]}}, "measured": ["Measured at an unlisted temperature: a = 5.552 Å, b = 5.810 Å, c = 9.728 Å and β = 124.61° (Day et al., Journal of Solid State Chemistry, 2011; COD 1563081). The relaxed volume is 0.6% smaller. In the measured cell, the relaxed fractional coordinates put every atom within 0.03 Å of its measured place."], "notes_on_the_results": {"notes": ["Relaxed Ca₃WO₆: space group P2_1/c, 20 atoms in the primitive cell, 12.83 Å³ per atom, 5.18 g/cm³", "Neighbours: Ca1 has 6 O (2 at 2.26, 2 at 2.32 and 2 at 2.33 Å) [CaO₆ octahedron, angles 85 to 95°]. Ca2 has 8 O at 2.32 to 2.99 Å [1 more O at 3.38 Å]. W has 6 O (2 at 1.91 and 4 at 1.93 Å) [WO₆ octahedron]. O1 has 1 W at 1.91 Å and 4 Ca (2 at 2.26 to 2.34 and 2 at 2.70 to 2.76 Å). O2 has 1 W at 1.93 Å and 4 Ca (3 at 2.33 to 2.55 and 1 at 2.99 Å). O3 has 1 W at 1.93 Å and 3 Ca (2 at 2.32 and 1 at 2.38 Å). The shortest Ca–Ca distance is 3.22 Å and Ca–W 3.29 Å.", "Formation energy: −2.873 eV per atom, from fcc Ca (space group Fm-3m), bcc W (space group Im-3m) and O₂ molecules.", "Magnetism: no moments survive from a start with parallel spins.", "Band gap (MS2): 3.47 eV, indirect, from the zone-boundary point k = (0.5, 0, 0) to Γ. The least direct gap is 3.70 eV, at Γ. Here k is in the reciprocal axes of the conventional cell."]}, "run_times": {"this_calculation": ["VASP, MS2 single point (20 atoms, 24 k-points, spin-polarised, light settings): 11 min on 4 vCPUs (AMD EPYC).", "VASP, MS2 single point (20 atoms, 72 k-points): 3.6 min on 16 vCPUs (Intel Xeon).", "The learned potential PET-OMat, finite-difference Hessian to precondition DFT's relaxation (20 atoms): 8 s on 4 vCPUs (Intel Xeon).", "VASP, MS2 relaxation (20 atoms, 24 k-points, 3 steps): 3.0 min on 16 vCPUs (Intel Xeon).", "VASP, MS2 single point with band energies (20 atoms, 36 k-points, bands at 158 k-points): 10 min on 16 vCPUs (Intel Xeon).", "Together these used 5.2 vCPU-hours."]}}